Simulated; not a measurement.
{"formula": "Ir3Si5", "space_group": "P2_1/c", "property": "self-trapping of a carrier as a small polaron", "of": {"carrier": "hole"}, "method": {"name": "r²SCAN supercell at one k-point, searched from several distortions in PBEsol, with the carrier's self-interaction avoided by taking its energy from an orbital of the distorted, neutral cell and its forces from a run with a twentieth of it", "program": "VASP 6.6.1, with our DFT code for the permittivities", "known_error": "In 34 cases in oxides and halides, of which only three were free holes, it agreed with measurement on whether a carrier traps itself."}, "notes": ["Only a few of the crystal's bonds and sites were distorted, so a trap elsewhere isn't ruled out.", "The values leave out spin–orbit coupling.", "The remaining notes are on the crystal's structure and ground state.", "In an intermetallic compound, boride, carbide or silicide of a transition metal, the gap in r²SCAN can be too wide as well as too narrow."], "values": {"trapping_energy_eV": 0.0}, "structure": {"cell": {"a": 6.427, "b": 14.223, "c": 11.563, "beta": 116.51}, "sites": [["Ir", "4e", 0.0491, 0.2475, 0.2557], ["Ir", "4e", 0.0801, 0.5432, 0.2725], ["Ir", "4e", 0.2332, 0.6642, 0.9941], ["Ir", "4e", 0.236, 0.6662, 0.6329], ["Ir", "4e", 0.4283, 0.0983, 0.1111], ["Ir", "4e", 0.4324, 0.0933, 0.6033], ["Si", "4e", 0.0482, 0.1495, 0.0912], ["Si", "4e", 0.0732, 0.1573, 0.4316], ["Si", "4e", 0.1339, 0.1094, 0.6716], ["Si", "4e", 0.1387, 0.1133, 0.8912], ["Si", "4e", 0.2569, 0.5105, 0.924], ["Si", "4e", 0.2587, 0.5123, 0.7052], ["Si", "4e", 0.328, 0.5566, 0.165], ["Si", "4e", 0.3507, 0.5627, 0.5086], ["Si", "4e", 0.3827, 0.7482, 0.8562], ["Si", "4e", 0.4473, 0.2197, 0.3066]], "relaxed_in": "r²SCAN", "starting_structure": "a calculated one from the Materials Project"}, "ground_state": {"method": "r²SCAN", "program": "our DFT code", "energy_above_hull_meV_per_atom": 0, "magnetic_order": "none"}, "notes_on_the_results": {"notes": ["The supercell has 128 atoms, and its images lie 11.6 Å apart. In that cell, at one mean-value k-point, away from Γ, VASP relaxed seven starting distortions with PBEsol, in which none bound the hole, and then the likeliest of them with r²SCAN. In r²SCAN, at that k-point, the undistorted cell's highest filled orbital is 75% on Ir and 25% on Si, counting only what lies within spheres about the atoms.", "No self-trapped hole was found. From the likeliest starting structure it spread too far to count as localised in both functionals, even when the forces that it exerts on the atoms were artificially increased. So the trapping energy is given as 0. A large polaron, wider than the cell, isn't ruled out.", "A starting distortion around a single atom was calculated for Ir, and for no other element. A lower state may have been missed, since the starting structures covered none of the ten sites of Si. Much of the valence-band top lies on Ir."]}, "run_times": {"this_property": ["Our DFT code, r²SCAN single point (64 atoms, 12 k-points): 14 s on 16 vCPUs (AMD EPYC).", "Our DFT code, r²SCAN DFPT Γ-point phonons, permittivity and Born charges with their ground state (64 atoms, 36 k-points, further k-points of its own for the field's response): 37 min on 16 vCPUs (AMD EPYC)."]}}